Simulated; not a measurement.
{"formula": "K2NiFe(CN)6", "space_group": "Fm-3m", "property": "effective masses", "method": {"name": "r²SCAN without spin–orbit coupling or phonons, as the bare bands' conductivity masses, averaged over each edge's carriers at 300 K", "program": "The DFT code and BoltzTraP2 26.3.1", "known_error": "We have no test on magnets or on bands as narrow as its electrons' and holes', whose masses depend strongly on the functional, and whose real carriers often hop as small polarons."}, "notes": ["The distance to the next band is the least at one k-point, among the states within 0.1 eV of the edge.", "A density-of-states mass is that of one band with both spins which would hold as many carriers.", "The moments are held in their order, which a real crystal may have lost at 300 K. Another order, even of nearly the same energy, can halve or double a heavy mass.", "The remaining notes are on the crystal's structure and ground state.", "r²SCAN can choose the wrong magnetic order, or give one to a crystal that really has none."], "caution": "Some of these results are doubtful; see the notes after them.", "values": {"electron_mass_mₑ": 4.3, "electron_density_of_states_mass_mₑ": 8.6, "effective_density_of_conduction_states_at_300_K_per_cm3": 6.3e+20, "conduction_bottom_at": "X", "distance_to_the_next_conduction_band_of_its_spin_eV": 0.0, "distance_to_the_conduction_bottom_of_the_other_spin_eV": 0.99, "hole_mass_mₑ": 4.0, "hole_density_of_states_mass_mₑ": 15, "effective_density_of_valence_states_at_300_K_per_cm3": 1.5e+21, "valence_top_at": "Γ", "distance_to_the_next_valence_band_of_its_spin_eV": 0.0, "distance_to_the_valence_top_of_the_other_spin_eV": 0.02}, "structure": {"cell": {"a": 10.159}, "sites": [["K", "8c", 0.25, 0.25, 0.25], ["Ni", "4a", 0, 0, 0], ["Fe", "4b", 0.5, 0.5, 0.5], ["C", "24e", 0.3156, 0, 0], ["N", "24e", 0.2007, 0, 0]], "relaxed_in": "r²SCAN", "starting_structure": "a calculated one from the Materials Project"}, "ground_state": {"method": "r²SCAN", "program": "dft", "energy_above_hull_meV_per_atom": 87, "magnetic_order": "ferromagnetic", "kind_of_order_is_decided_in_this_method": false}, "notes_on_the_results": {"notes": ["The conduction band comes within 0.02 eV of its bottom at Γ too.", "Three bands of one spin meet at the valence top.", "HSE06 puts the conduction bottom at Γ, so the electrons' masses may differ from these.", "HSE06 puts the valence top at X, so the holes' masses may differ from these.", "The remaining notes are on the crystal's structure and ground state.", "The magnetic order is undecided, since the lowest states are too close to rank with confidence. The spins lie 7.2 Å or more apart and hardly couple, so they would be paramagnetic at all but the lowest temperatures.", "The gap depends on the order: in r²SCAN and on the same k-points, another state, with opposed spins and no net moment, has a gap that is 0.09 eV wider.", "Without a U, the gap in r²SCAN of a compound with moments on an open d shell can be several times too narrow."]}, "run_times": {"this_property": ["r²SCAN single point with band energies, 5 runs (16 atoms, 6×6×6 k-mesh, spin-polarised): from 10 s (bands at 16 k-points) to 43 s (bands at 320 k-points) on 16 vCPUs (AMD EPYC), summing to 1.9 min.", "r²SCAN single point with band energies (16 atoms, 6×6×6 k-mesh, bands at 1 k-point, spin-polarised): 17 s on 4 vCPUs (AMD EPYC).", "BoltzTraP2, band interpolation and Boltzmann transport (16 atoms, 8 bands, 185 irreducible k-points): 7 s on 4 vCPUs (AMD EPYC).", "Together these used 31 vCPU-minutes."]}}